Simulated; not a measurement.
{"formula": "CsIn3F10", "space_group": "Pmma", "property": "effective masses", "method": {"name": "r²SCAN without spin–orbit coupling or phonons, as the bare bands' conductivity masses, averaged over each edge's carriers at 300 K", "program": "The DFT code and BoltzTraP2 26.3.1", "known_error": "We have no test on bands as narrow as its holes', whose masses depend strongly on the functional, and whose real carriers often hop as small polarons, while in our tests the electrons' masses of 12 semiconductors were 8% off HSE06's."}, "notes": ["A carrier's mass is the harmonic mean over directions.", "The distance to the next band is the least at one k-point, among the states within 0.1 eV of the edge.", "Values are capped at 50 mₑ. A heavier mass is only rough, and the interpolation's noise can make it far too light.", "The remaining notes are on the crystal's structure and ground state.", "The gap of a halide in r²SCAN is typically 25 to 35% too narrow, by our tests."], "structure": {"cell": {"a": 8.142, "b": 7.778, "c": 6.822}, "sites": [["Cs", "2e", 0.25, 0, 0.0219], ["In", "2b", 0, 0.5, 0], ["In", "4h", 0, 0.2302, 0.5], ["F", "2d", 0, 0.5, 0.5], ["F", "2f", 0.25, 0.5, 0.075], ["F", "4i", 0.0286, 0, 0.6737], ["F", "4k", 0.25, 0.2207, 0.4334], ["F", "8l", 0.0445, 0.3023, 0.8032]], "relaxed_in": "r²SCAN", "starting_structure": "a calculated one from the Materials Cloud three-dimensional crystals database, as copied in the data set Massive Atomic Diversity"}, "values": {"electron_mass_mₑ": 0.48, "electron_masses_by_direction_mₑ": {"along b": 0.44, "along a": 0.49, "along c": 0.5}, "electron_density_of_states_mass_mₑ": 0.47, "effective_density_of_conduction_states_at_300_K_per_cm3": 8.1e+18, "conduction_bottom_at": "Γ", "distance_to_the_next_conduction_band_eV": 2.19, "hole_mass_mₑ": 12, "hole_masses_by_direction_mₑ": {"along c": 5.4, "along b": 14, "along a": "over 50"}, "hole_density_of_states_mass_mₑ": 16, "effective_density_of_valence_states_at_300_K_per_cm3": 1.6e+21, "valence_top_at": "Γ", "distance_to_the_next_valence_band_eV": 0.0}, "ground_state": {"method": "r²SCAN", "program": "dft", "energy_above_hull_meV_per_atom": 0, "magnetic_order": "none"}, "notes_on_the_results": {"notes": ["Holes, whose edge lies at Γ: 5.43 mₑ along c, 13.9 along b and over 240 along a, with a harmonic mean of 11.5. Their density-of-states mass, with all bands and valleys, is 16.1 mₑ. Two bands meet at the edge."]}, "run_times": {"this_property": ["r²SCAN single point with band energies, 5 runs (28 atoms, 24 k-points): from 19 s (bands at 30 k-points) to 56 s (bands at 320 k-points) on 16 vCPUs (AMD EPYC), summing to 2.8 min.", "r²SCAN single point with band energies, 2 runs (28 atoms, 24 k-points): 18 s (bands at 1 k-point) and 19 s (bands at 9 k-points) on 4 vCPUs (AMD EPYC).", "BoltzTraP2, band interpolation and Boltzmann transport (28 atoms, 7 bands, 264 irreducible k-points): 7 s on 4 vCPUs (Intel Xeon).", "Together these used 47 vCPU-minutes."]}}